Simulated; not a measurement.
{"formula": "Gd", "space_group": "P6_3/mmc", "property": "relaxed structure and ground state", "method": {"name": "r²SCAN0", "program": "dft", "in_general": "The crystal is relaxed with density functional theory in a plane-wave PAW code, using r²SCAN0, a hybrid of r²SCAN with a quarter of exact exchange, with spin. DFT starts from a learned potential's guess (PET-MAD or PET-OMat) where that lies near the starting structure, and from the starting structure too where the guess goes far. A few collinear magnetic orders are tried wherever a moment survives, and the relaxation keeps the starting symmetry unless such an order lowers it. All this is at 0 K, for perfectly ordered crystals, without zero-point energy, spin–orbit coupling, a Hubbard U or long-range dispersion forces. Here r²SCAN relaxes each crystal first and searches its magnetic orders. r²SCAN0 then relaxes it again on a coarser k-mesh, and its energy is corrected to the usual mesh by the change that r²SCAN shows between the two. In HSE06, where we tested it, that leaves an error of about 2 meV per atom in an insulator, and up to 20 in a metal. Where both functionals give a crystal no moments and a gap of over 0.15 eV, and r²SCAN shows that the coarser mesh displaces its structure, that is corrected in the same way."}, "notes": ["r²SCAN0 began from r²SCAN's result, and ran on a coarser k-mesh. Its energy is corrected to the usual mesh by the change that r²SCAN shows between the two, which in a metal leaves it uncertain by 5 to 20 meV per atom."], "caution": "Some of these results are doubtful; see the notes after them.", "structure": {"cell": {"a": 3.671, "c": 6.056}, "sites": [["Gd", "2c", "1/3", "2/3", 0.25]], "relaxed_in": "r²SCAN0", "starting_structure": "a measured one from the Crystallography Open Database", "before_relaxation": {"space_group": "P6_3/mmc", "cell": {"a": 3.636, "c": 5.783}, "sites": [["Gd", "2c", "1/3", "2/3", 0.25]]}}, "values": {"volume_Å3_per_atom": 35.33, "density_g_per_cm3": 7.39, "formation_energy_eV_per_atom": 0.0, "band_gap_eV": 0.0, "magnetic_order": "ferrimagnetic", "net_spin_moment_μB_per_formula_unit": 0.01, "largest_atomic_spin_moment_μB": 7.68}, "measured": ["Measured at an unlisted temperature: a = 3.636 Å and c = 5.783 Å (Spedding et al., Acta Crystallographica, 1956; COD 9010991). The relaxed volume is 6.8% larger."], "notes_on_the_results": {"notes": ["Relaxed Gd: space group P6_3/mmc, 2 atoms in the primitive cell, 35.33 Å³ per atom, 7.39 g/cm³", "Neighbours: Gd has 12 Gd (6 at 3.67 and 6 at 3.70 Å) [anticuboctahedron].", "Formation energy: 0.000 eV per atom, from hcp Gd (space group P6_3/mmc, antiferromagnetic in the lowest state that our search found in r²SCAN0, unlike the real metal).", "Magnetism: ferrimagnetic, with a net moment of 0.01 μB per formula unit (μ₀M = 0.003 T). Its opposed Gd moments are equal, as in an antiferromagnet, and it counts as ferrimagnetic only because the cell that was calculated lacks the symmetry that relates their sites in the structure above. Spins are parallel out to 3.67 Å, and opposed in half of the Gd–Gd pairs at 3.70 Å and in half at 5.21 Å. The moments within atomic spheres, whose radii are about 0.4 of each atom's shortest bond and so grow with it, are Gd ±7.68 μB. r²SCAN searched the magnetic orders from seven collinear starts, and its best with opposed spins was then relaxed in r²SCAN0, as were parallel spins. In r²SCAN0 it lies 3.6 meV per Gd below them, give or take 20 on these k-meshes, which is too little to rank them. In r²SCAN itself, the best order with opposed spins lies 6.0 meV per Gd above parallel spins.", "This order shifts atoms by up to 0.06 Å, which is averaged out in the structure above.", "r²SCAN had relaxed the crystal to 33.88 Å³ per atom.", "Band gap (r²SCAN0): none, so it is a metal."]}, "run_times": {"this_calculation": ["r²SCAN single point, 10 runs (spin-polarised): from 8 s (2 atoms, 196 k-points) to 88 s (4 atoms, 504 k-points, light settings) on 4 vCPUs, summing to 4.7 min.", "r²SCAN single point, 3 runs (spin-polarised): from 14 s (4 atoms, 576 k-points, light settings) to 32 s (4 atoms, 1,800 k-points) on 16 vCPUs, summing to 66 s.", "r²SCAN relaxation (2 atoms, 1,764 k-points, spin-polarised, 4 steps): 42 s on 4 vCPUs (Intel Xeon).", "r²SCAN relaxation, 4 runs (spin-polarised): from 19 s (2 atoms, 3,888 k-points, 3 steps) to 71 s (4 atoms, 1,944 k-points, 6 steps) on 16 vCPUs (Intel Xeon), summing to 2.4 min.", "r²SCAN0 single point, 4 runs (spin-polarised): from 2.4 min (2 atoms, 968 k-points) to 7.2 min (4 atoms, 484 k-points) on 16 vCPUs, summing to 17 min.", "PBEsol+U single point, 4 runs (spin-polarised): from 3 s (2 atoms, 48 k-points) to 8 s (4 atoms, 36 k-points) on 4 vCPUs (Intel Xeon), summing to 19 s.", "PBEsol+U search for the lowest filling of the orbitals, 2 runs (spin-polarised, light settings): 3 s (2 atoms, 48 k-points) and 21 s (4 atoms, 36 k-points) on 4 vCPUs (Intel Xeon).", "r²SCAN0 relaxation, 2 runs (spin-polarised): 7.5 min (2 atoms, 968 k-points, 4 steps) and 25 min (4 atoms, 484 k-points, 5 steps) on 16 vCPUs (Intel Xeon).", "Together these used 15 vCPU-hours."]}}